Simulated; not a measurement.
{"material": "amorphous In₁₄Sb₁₀Te₇₆", "nominal_atomic_percent": {"In": 14.0, "Sb": 10.0, "Te": 76.0}, "how_its_cells_were_made": "A learned potential (a NEP) cooled 6 melts of about 100 atoms (starting temperature 1200 K) at 0.7 K/ps, under 0.3 GPa, and another, PET-MAD, annealed them. VASP, in r²SCAN+rVV10 without spin, then relaxed each glass's atoms and volume at 0 K. The melts were cooled under a load, which was chosen to bring six trial glasses near their measured densities. So fast a quench leaves more disorder than a real glass has, and the composition may really crystallise or unmix.", "cell": "Number 2 of 6. One cell's values scatter about the glass's.", "atoms_in_the_cell": {"In": 14, "Sb": 10, "Te": 76}, "structure": {"method": "A learned potential's quench, last relaxed in r²SCAN+rVV10 by our DFT code.", "cubic_cell_side_angstrom": 15.38, "positions_angstrom": {"In": [[12.67, 14.7, 7.19], [5.6, 4.71, 3.46], [1.33, 8.39, 12.88], [4.25, 11.36, 14.47], [4.95, 5.94, 14.52], [13.39, 5.45, 13.58], [0.88, 8.52, 4.67], [1.36, 4.17, 3.99], [13.49, 1.39, 11.91], [3.22, 5.25, 11.11], [12.35, 10.77, 5.63], [12.88, 5.72, 5.26], [10.22, 4.12, 11.93], [9.29, 1.1, 1.43]], "Sb": [[6.23, 11.39, 10.54], [7.89, 0.8, 8.39], [4.34, 10.89, 4.19], [8.88, 14.03, 5.29], [11.8, 11.97, 0.3], [10.56, 8.18, 13.44], [8.81, 6.84, 9.63], [8.78, 11.81, 13.48], [6.64, 3.41, 11.28], [0.7, 12.08, 5.99]], "Te": [[7.42, 0.73, 3.75], [14.73, 0.98, 0.65], [3.31, 5.8, 1.44], [7.87, 5.84, 12.48], [7.03, 13.8, 11.79], [7.29, 11.45, 3.97], [10.69, 13.24, 2.62], [15.32, 9.1, 10.56], [3.48, 7.82, 5.55], [11.84, 1.0, 2.51], [11.01, 9.27, 3.68], [4.35, 3.48, 13.11], [5.09, 14.02, 14.69], [14.2, 8.66, 0.18], [0.46, 5.06, 10.48], [3.61, 5.0, 5.54], [7.06, 7.04, 3.09], [1.45, 10.97, 14.09], [3.16, 14.43, 1.29], [4.03, 7.66, 12.35], [13.68, 3.68, 7.02], [13.45, 13.24, 4.74], [10.18, 11.23, 7.33], [11.87, 1.5, 9.65], [1.98, 8.27, 8.91], [9.66, 15.25, 10.48], [5.41, 0.55, 10.2], [4.52, 1.74, 6.01], [10.41, 0.82, 6.4], [1.91, 1.13, 14.74], [0.69, 5.81, 14.0], [12.22, 7.35, 7.44], [2.56, 2.13, 2.5], [5.19, 2.73, 1.5], [14.62, 9.54, 6.8], [6.47, 9.98, 13.02], [7.14, 3.0, 5.48], [9.63, 6.72, 6.75], [1.64, 14.96, 12.46], [0.08, 0.19, 7.52], [12.1, 2.94, 13.85], [9.57, 10.11, 0.32], [12.68, 12.77, 9.26], [0.15, 13.09, 9.09], [9.15, 4.07, 9.26], [8.42, 1.73, 13.0], [12.02, 6.46, 11.37], [6.92, 13.79, 7.28], [14.98, 6.34, 3.38], [10.26, 10.46, 11.37], [2.12, 14.65, 5.51], [8.27, 13.84, 1.21], [3.48, 11.78, 10.93], [5.04, 5.06, 8.93], [1.39, 11.0, 3.38], [4.98, 9.82, 1.42], [12.65, 10.02, 13.07], [12.24, 3.74, 2.02], [3.62, 2.19, 8.55], [0.63, 5.98, 7.89], [3.44, 13.4, 8.66], [6.23, 7.63, 8.89], [10.58, 4.92, 3.93], [3.38, 11.05, 7.11], [8.61, 9.57, 5.64], [12.08, 6.86, 0.4], [14.95, 2.19, 5.12], [8.22, 3.24, 0.04], [13.51, 13.92, 12.77], [14.57, 13.73, 0.06], [13.37, 10.34, 2.28], [2.6, 8.43, 1.08], [0.75, 1.93, 11.16], [4.47, 13.68, 3.74], [10.87, 14.21, 13.71], [7.42, 6.78, 0.34]]}}, "density": {"method": "The volume that VASP's r²SCAN+rVV10 gave after the learned potential's quench.", "known_error": "It was about 4% under the measured density in 32 chalcogenide glasses and films.", "g_per_cm3": 5.72}, "thermal_conductivity": {"method": "Calculated by the harmonic theory of Allen and Feldman, in r²SCAN+rVV10 without spin, by our plane-wave PAW DFT code. That relaxed the cell's atoms again at its volume, to 0.003 eV/Å, and found its force constants by perturbation theory, at 300 eV and Γ. They were interpolated to 4×4×4 wavevectors. The long-ranged forces of the Born charges are left out in this cell, where the filled and empty levels at that k-point, which may be a defect's, lie within 0.5 eV, and the levels there are smeared by 0.05 eV. A mode's diffusivity sums its couplings to the others by the heat flux, and we gave that sum's delta function a Gaussian's standard deviation of 0.26 meV, which is four spacings of the lower half of the modes. The modes have Bose–Einstein statistics, and the structure is frozen at every temperature. Anharmonicity, the long free paths of sound waves, any electrons' heat and a film's interfaces are left out.", "known_error": "It usually reads low, and it failed its check on changes. For about 35 chalcogenide glasses and films at room temperature, it gave a median of about 0.75 of the measured value, and 0.6 to 1.15 for eight in ten. Most bulk selenides read about 0.7, as did Ge₂Sb₂Te₅, the best-measured film, while one laboratory's films and two Te-rich glasses mostly read high. It followed the changes among bulk Ge–Ga–Se glasses, but among like tellurides it did worse than assuming none. Other temperatures are unchecked, and many such glasses soften or crystallise below 600 K.", "cautions": ["Some of these results are doubtful; see the notes after them."], "at_300_k_w_per_m_k": 0.129, "along_x_y_and_z_at_300_k_w_per_m_k": [0.13, 0.131, 0.127], "by_temperature_w_per_m_k": {"100 K": 0.123, "150 K": 0.127, "200 K": 0.128, "250 K": 0.129, "300 K": 0.129, "400 K": 0.13, "500 K": 0.13, "600 K": 0.13}, "notes_on_the_results": {"cautions": ["In this cell, some interpolated modes away from Γ are imaginary, and are left out."]}}, "run_times": ["r²SCAN+rVV10 relaxation, perturbation theory and Allen–Feldman sums in our DFT code (100 atoms): 3,293 s on 16 vCPUs (AMD EPYC)."]}